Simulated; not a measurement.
{"material": "amorphous SiO₂/largely crystalline HfO₂ with an oxide layer of 75% In and 25% Lu", "family": "dipole layers between amorphous silica and largely crystalline hafnia", "design": {"dopant": "In", "codopant": "Lu", "share": 25}, "added_cations_1e14_per_cm2": {"In": 5.44, "Lu": 1.81}, "method": "Learned potentials made this structure. NEP89 quenched the two films, and PET-MAD relaxed them, and then, with every mass set to 25 u, melted the middle of the stack at 5000 K, held it at 3200 K for 4.5 ps, cooled it to 1400 K in 9 ps and then to 100 K, and relaxed it. r²SCAN at 500 eV (PAW, Γ point, dipole correction) then relaxed it for up to 12 steps, towards 0.12 eV/Å. Atoms tagged 0 stayed where the potentials put them, and those tagged 2 moved as one body. The undoped stacks' and crystalline oxides' values were calculated beforehand in the DFT code, with the same PAW files. A threshold shift is the vacuum step of a blank, which is the same stack with a layer of HfO₂, less this stack's.", "check_against_measurements": "This method missed its check: for six elements, differences between mean shifts were 0.32 V off, where 0.25 was allowed and predicting no change gives 0.44. That supports a large change's direction, and not its size. The other quantities are unchecked. No measured shift was compared for In. No measured shift was compared for Lu.", "limits": "There is no silicon channel, gate metal or fixed charge, and the layer was put at the interface by hand. The potentials have no explicit long-range electrostatics. PET-MAD's energies favour large dipoles more than r²SCAN's do, so it probably exaggerates differences between layers. The slab's free faces can set its gap. The melt's height is fixed by an assumed volume for each oxide, which the added thickness mostly repeats.", "note": "This is one small glass. Its step scatters from glass to glass by 0.6 to 1.2 V, depending on the layer, so only the mean of many is a prediction. A state's shares are as the DFT code divides it among the atoms, and another division would give other shares.", "zero_of_the_shifts": "The blank only adds HfO₂ to HfO₂, which should shift nothing, yet its vacuum step lies 0.26 ± 0.05 V from that of the stack with no layer, for an unknown cause. So the zero of these shifts is unsure by about that much, and those from the blank were mostly more negative than the measured ones. This layer's mean shift is negative from the blank and positive from the stack with no layer, so the calculation doesn't show which way it moves a threshold.", "threshold_shift_of_all_cells_V": {"mean": -0.205, "standard_error": 0.072, "cells": 127, "mean_from_the_stack_with_no_layer": 0.057}, "r2SCAN": {"vacuum_step_hafnia_less_silica_eV": -1.222, "slab_gap_eV": 3.472, "highest_filled_state_shares": {"O": 0.95, "Si": 0.0, "Hf": 0.02, "In": 0.02, "Lu": 0.01}, "lowest_empty_state_shares": {"O": 0.54, "Si": 0.05, "Hf": 0.06, "In": 0.34, "Lu": 0.01}, "threshold_shift_V": -0.206, "largest_force_left_eV_per_angstrom": 0.085, "dopants": {"In": {"effective_coordination_number": 4.97, "oxygen_bond_angstrom": 2.148, "share_of_its_oxygens_on_Si": 0.5, "share_of_its_oxygens_on_Hf": 0.67}, "Lu": {"effective_coordination_number": 5.77, "oxygen_bond_angstrom": 2.255, "share_of_its_oxygens_on_Si": 0.23, "share_of_its_oxygens_on_Hf": 0.85}}, "Si_O_Si_bridges": 40, "oxygens_on_one_Si": 16, "O_O_bonds": 0}, "structure_from_the_learned_potentials": {"cell_angstrom": [10.5, 10.5, 29.0], "elements": "O Si Si Si O O O Si O O O Si Si O Si O Si Si Si O Si O O Si O O O Si Si O O O O O Si O O Si O O Si O O O O Si O O Si O O O O Si O Si O O O Si Si O O Si O O O O O O O O O O O O O O O Hf O O O Hf O O O Hf O O Hf O Hf O O O O Hf O O O Hf O O Hf O O Hf Hf Hf O O O Hf O Hf O O O O O Hf Hf Hf Hf O O O Hf Hf O O Hf O O O Hf Hf Hf O Hf O O O O In In O O O O O Lu Lu In O O In In In O O O O", "tags": "00111100000110111001000110100110001110100111110011010100111110001101111012212111111212121221211121122221122121122121221212122111122212221121222111111111111111111111", "positions_angstrom": [[3.377, 3.662, 5.912], [4.443, 4.417, 6.896], [7.148, 6.583, 9.106], [4.586, 0.767, 14.422], [6.498, 7.68, 15.151], [1.718, 6.079, 12.606], [4.053, 10.207, 8.361], [3.452, 9.07, 7.358], [10.32, 10.194, 5.726], [0.429, 7.787, 7.009], [9.6, 4.135, 7.223], [2.54, 9.855, 12.408], [4.063, 0.262, 9.923], [0.727, 4.237, 5.268], [7.261, 2.585, 16.668], [4.036, 1.834, 9.704], [9.545, 8.523, 10.066], [1.226, 7.245, 8.357], [0.24, 4.218, 8.342], [3.166, 6.98, 14.652], [5.361, 7.169, 6.84], [0.87, 9.965, 8.18], [9.397, 2.346, 5.235], [8.374, 8.68, 12.831], [0.792, 1.405, 9.89], [4.699, 8.564, 6.454], [7.5, 1.63, 11.673], [9.644, 3.925, 5.637], [10.428, 0.563, 8.856], [3.086, 8.335, 12.406], [9.337, 10.083, 9.602], [4.219, 6.012, 6.773], [7.773, 5.666, 7.868], [6.551, 6.678, 5.848], [0.929, 2.854, 10.569], [4.87, 3.986, 10.97], [10.293, 3.763, 9.813], [0.819, 9.331, 6.68], [5.922, 0.952, 13.461], [2.749, 7.837, 8.196], [1.814, 3.294, 6.115], [8.318, 7.61, 9.546], [9.54, 4.449, 13.171], [1.08, 10.039, 13.023], [8.243, 1.318, 16.501], [3.085, 6.846, 12.996], [6.019, 4.172, 6.503], [0.948, 5.666, 8.453], [6.479, 0.416, 11.967], [5.416, 0.041, 10.801], [9.992, 1.498, 7.602], [7.148, 9.431, 12.147], [1.41, 1.772, 5.704], [3.842, 3.388, 9.877], [2.364, 9.515, 6.23], [7.235, 5.285, 6.358], [6.519, 4.706, 12.95], [2.329, 3.629, 10.385], [0.465, 7.852, 9.675], [0.082, 3.229, 13.474], [5.607, 5.241, 11.678], [4.112, 3.984, 8.421], [5.928, 7.349, 8.368], [10.37, 1.303, 6.021], [6.553, 5.909, 10.49], [4.118, 2.203, 15.023], [1.483, 3.366, 7.713], [8.793, 9.502, 14.169], [2.812, 10.294, 10.844], [1.345, 3.506, 14.393], [4.462, 6.169, 12.381], [8.346, 4.826, 5.242], [8.891, 6.598, 19.97], [3.462, 5.282, 21.948], [10.46, 0.031, 21.945], [5.076, 1.274, 20.133], [6.96, 7.81, 21.757], [5.231, 3.749, 19.522], [10.329, 4.129, 18.51], [1.655, 10.366, 17.538], [5.055, 5.633, 16.35], [3.106, 3.62, 17.84], [4.886, 10.175, 15.623], [10.462, 3.808, 23.333], [1.761, 1.317, 20.176], [8.71, 2.514, 23.705], [8.718, 1.756, 20.045], [1.711, 1.145, 22.227], [0.098, 1.026, 18.281], [5.21, 7.767, 23.713], [3.462, 3.807, 23.33], [2.545, 8.724, 16.589], [5.213, 1.144, 22.227], [1.716, 6.585, 20.136], [1.838, 3.782, 19.995], [6.974, 0.267, 18.802], [3.46, 2.556, 21.744], [8.846, 10.482, 17.95], [9.128, 9.254, 19.582], [1.715, 4.955, 23.764], [3.461, 0.029, 21.942], [8.711, 6.4, 22.245], [1.71, 2.514, 23.698], [1.727, 9.063, 19.214], [8.524, 7.96, 15.65], [8.711, 10.211, 23.761], [10.462, 5.284, 21.952], [3.405, 7.87, 19.591], [10.46, 9.064, 23.34], [2.527, 3.011, 15.896], [0.646, 2.632, 12.095], [5.211, 2.513, 23.699], [10.454, 2.56, 21.746], [5.11, 5.384, 18.368], [5.212, 4.954, 23.763], [0.02, 7.87, 19.659], [10.452, 7.811, 21.758], [8.708, 7.768, 23.72], [1.708, 5.056, 16.404], [6.96, 2.558, 21.745], [4.894, 8.675, 18.296], [8.71, 1.147, 22.23], [6.763, 2.26, 19.535], [5.213, 6.396, 22.241], [6.962, 3.806, 23.332], [7.697, 3.514, 17.977], [5.066, 6.705, 20.093], [0.352, 6.822, 17.871], [1.543, 7.02, 16.074], [3.461, 9.063, 23.336], [6.963, 5.283, 21.949], [1.712, 10.21, 23.758], [0.135, 2.483, 19.685], [5.21, 10.209, 23.759], [1.708, 7.768, 23.711], [8.713, 4.956, 23.765], [1.659, 5.101, 18.508], [3.422, 2.45, 19.573], [6.961, 9.062, 23.339], [7.871, 8.722, 17.352], [1.711, 6.397, 22.241], [6.962, 0.029, 21.945], [3.459, 7.807, 21.756], [3.289, 0.917, 18.086], [3.294, 6.438, 18.174], [7.67, 2.889, 13.276], [8.757, 5.401, 18.054], [5.849, 2.135, 17.36], [10.263, 9.613, 16.573], [8.484, 5.977, 16.051], [8.299, 7.148, 13.398], [7.132, 3.419, 15.271], [7.09, 8.068, 19.41], [0.006, 0.259, 14.65], [6.636, 5.54, 14.992], [0.047, 7.398, 14.905], [9.566, 8.453, 11.707], [5.199, 0.171, 17.665], [4.628, 7.954, 16.024], [10.271, 6.39, 13.079], [9.555, 2.081, 14.032], [3.506, 0.216, 13.386], [6.871, 6.238, 18.344], [1.543, 1.267, 15.978]]}, "structure_after_r2SCAN": {"cell_angstrom": [10.5, 10.5, 29.0], "elements": "O Si Si Si O O O Si O O O Si Si O Si O Si Si Si O Si O O Si O O O Si Si O O O O O Si O O Si O O Si O O O O Si O O Si O O O O Si O Si O O O Si Si O O Si O O O O O O O O O O O O O O O Hf O O O Hf O O O Hf O O Hf O Hf O O O O Hf O O O Hf O O Hf O O Hf Hf Hf O O O Hf O Hf O O O O O Hf Hf Hf Hf O O O Hf Hf O O Hf O O O Hf Hf Hf O Hf O O O O In In O O O O O Lu Lu In O O In In In O O O O", "tags": "00111100000110111001000110100110001110100111110011010100111110001101111012212111111212121221211121122221122121122121221212122111122212221121222111111111111111111111", "positions_angstrom": [[3.377, 3.662, 5.912], [4.443, 4.417, 6.896], [7.167, 6.594, 9.087], [4.71, 0.567, 14.332], [6.668, 7.491, 15.072], [1.801, 5.906, 12.46], [4.053, 10.207, 8.361], [3.452, 9.07, 7.358], [10.32, 10.194, 5.726], [0.429, 7.787, 7.009], [9.6, 4.135, 7.223], [2.582, 9.734, 12.354], [4.077, 0.222, 9.916], [0.727, 4.237, 5.268], [7.476, 2.336, 16.53], [4.048, 1.794, 9.723], [9.559, 8.532, 10.043], [1.226, 7.245, 8.357], [0.24, 4.218, 8.342], [3.273, 6.78, 14.507], [5.361, 7.169, 6.84], [0.87, 9.965, 8.18], [9.397, 2.346, 5.235], [8.414, 8.537, 12.77], [0.867, 1.401, 9.82], [4.699, 8.564, 6.454], [7.583, 1.463, 11.547], [9.644, 3.925, 5.637], [10.428, 0.563, 8.856], [3.072, 8.198, 12.297], [9.344, 10.097, 9.612], [4.219, 6.012, 6.773], [7.773, 5.666, 7.868], [6.551, 6.678, 5.848], [0.99, 2.831, 10.528], [4.97, 3.902, 10.913], [10.325, 3.748, 9.819], [0.819, 9.331, 6.68], [6.037, 0.807, 13.376], [2.749, 7.837, 8.196], [1.814, 3.294, 6.115], [8.328, 7.638, 9.503], [9.604, 4.305, 13.099], [1.142, 9.964, 12.996], [8.496, 1.086, 16.39], [3.15, 6.701, 12.859], [6.019, 4.172, 6.503], [0.948, 5.666, 8.453], [6.551, 0.269, 11.877], [5.444, -0.058, 10.746], [9.992, 1.498, 7.602], [7.176, 9.269, 12.08], [1.41, 1.772, 5.704], [3.881, 3.352, 9.864], [2.364, 9.515, 6.23], [7.235, 5.285, 6.358], [6.613, 4.569, 12.859], [2.38, 3.626, 10.383], [0.473, 7.853, 9.663], [0.133, 3.081, 13.411], [5.705, 5.155, 11.612], [4.112, 3.984, 8.421], [5.928, 7.349, 8.368], [10.37, 1.303, 6.021], [6.638, 5.863, 10.453], [4.251, 2.005, 14.928], [1.483, 3.366, 7.713], [8.847, 9.329, 14.12], [2.827, 10.226, 10.81], [1.393, 3.295, 14.344], [4.558, 6.096, 12.266], [8.346, 4.826, 5.242], [9.11, 6.306, 19.822], [3.682, 4.982, 21.793], [10.681, -0.269, 21.79], [5.286, 0.997, 19.979], [7.181, 7.51, 21.603], [5.438, 3.474, 19.367], [10.548, 3.846, 18.349], [1.867, 10.098, 17.417], [5.227, 5.429, 16.209], [3.29, 3.343, 17.695], [5.028, 9.947, 15.492], [10.682, 3.508, 23.179], [1.981, 1.036, 20.022], [8.93, 2.214, 23.55], [8.936, 1.463, 19.866], [1.932, 0.845, 22.073], [0.319, 0.745, 18.16], [5.431, 7.467, 23.558], [3.682, 3.507, 23.176], [2.732, 8.443, 16.484], [5.433, 0.844, 22.073], [1.919, 6.303, 19.987], [2.056, 3.509, 19.856], [7.175, -0.006, 18.68], [3.68, 2.256, 21.59], [9.05, 10.235, 17.876], [9.334, 8.984, 19.479], [1.935, 4.655, 23.61], [3.682, -0.271, 21.787], [8.932, 6.1, 22.09], [1.931, 2.214, 23.544], [1.923, 8.779, 19.082], [8.698, 7.756, 15.557], [8.932, 9.911, 23.607], [10.682, 4.984, 21.797], [3.61, 7.593, 19.451], [10.681, 8.764, 23.186], [2.649, 2.783, 15.776], [0.717, 2.517, 12.037], [5.432, 2.213, 23.545], [10.674, 2.26, 21.592], [5.328, 5.119, 18.228], [5.432, 4.654, 23.608], [0.224, 7.604, 19.527], [10.673, 7.511, 21.604], [8.929, 7.468, 23.565], [1.917, 4.835, 16.274], [7.18, 2.258, 21.59], [5.1, 8.409, 18.199], [8.931, 0.847, 22.076], [6.972, 1.988, 19.385], [5.434, 6.096, 22.086], [7.183, 3.506, 23.178], [7.896, 3.268, 17.844], [5.278, 6.413, 19.945], [0.524, 6.557, 17.729], [1.674, 6.779, 15.929], [3.682, 8.763, 23.182], [7.184, 4.983, 21.795], [1.933, 9.91, 23.604], [0.355, 2.211, 19.538], [5.431, 9.909, 23.605], [1.929, 7.468, 23.557], [8.934, 4.656, 23.611], [1.868, 4.834, 18.376], [3.635, 2.171, 19.422], [7.182, 8.762, 23.184], [8.07, 8.477, 17.27], [1.932, 6.097, 22.087], [7.183, -0.271, 21.79], [3.679, 7.507, 21.602], [3.501, 0.629, 17.947], [3.508, 6.161, 18.051], [7.744, 2.729, 13.143], [8.976, 5.139, 17.896], [6.077, 1.851, 17.217], [10.441, 9.338, 16.47], [8.675, 5.763, 15.912], [8.393, 6.979, 13.266], [7.296, 3.206, 15.162], [7.277, 7.795, 19.273], [0.046, 0.128, 14.632], [6.831, 5.348, 14.891], [0.187, 7.186, 14.756], [9.622, 8.424, 11.668], [5.414, -0.106, 17.53], [4.773, 7.7, 15.889], [10.352, 6.232, 12.917], [9.602, 1.924, 13.923], [3.622, 0.025, 13.307], [7.079, 5.972, 18.192], [1.702, 1.024, 15.876]]}, "run_times": ["melt and quench of 2 cells with the learned potential PET-MAD, 64 runs (164 atoms): 2,206 to 5,253 s each on 4 vCPUs (AMD EPYC, Intel Xeon).", "r²SCAN relaxation, 128 runs (164 atoms): 121 to 874 s each on 16 vCPUs (AMD EPYC, Intel Xeon).", "HSE06 single point, 4 runs (164 atoms): 380 to 559 s each on 16 vCPUs (AMD EPYC)."]}